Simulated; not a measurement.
{"formula": "Ti3IrN", "space_group": "Pm-3m", "property": "plasma frequency and Fermi velocity", "method": {"name": "r²SCAN", "program": "The DFT code and BoltzTraP2 26.3.1", "known_error": "In our tests on 28 metals, its plasma frequencies missed the measured ones by 13% in the median and were mostly too high, most of all in the magnets Fe and FeSn, at 1.7 and 2.6 times the measured."}, "notes": ["BoltzTraP2 interpolated the bands from 140 irreducible k-points. The sums over the Fermi surface are at 300 K, without spin–orbit coupling. The plasma frequency is Drude's, unscreened. All electrons are taken to have one mean free path λ, which isn't calculated. Correlations that make electrons heavier are left out."], "values": {"plasma_frequency_eV": 4.41, "rms_fermi_velocity_1e5_m_per_s": 4.11, "resistivity_times_mean_free_path_1e-16_ohm_m2": 11.4}, "structure": {"cell": {"a": 4.067}, "sites": [["Ti", "3c", 0, 0.5, 0.5], ["Ir", "1a", 0, 0, 0], ["N", "1b", 0.5, 0.5, 0.5]], "relaxed_in": "r²SCAN", "starting_structure": "a calculated one from the Alexandria database"}, "ground_state": {"method": "r²SCAN", "program": "dft", "energy_above_hull_meV_per_atom": 91, "magnetic_order": "none"}, "notes_on_the_results": {"notes": ["On their own k-mesh, these sums have 0.59 states per eV and atom at the Fermi level.", "The remaining notes are on the crystal's structure and ground state.", "The crystal lies 91 meV per atom above another structure of this formula, one from Alexandria in space group Imma."]}, "run_times": {"this_property": ["r²SCAN single point with band energies, 3 runs (5 atoms, 686 k-points): from 8 s (bands at 55 k-points) to 14 s (bands at 320 k-points) on 4 vCPUs (Intel Xeon), summing to 32 s.", "BoltzTraP2, band interpolation and Boltzmann transport, 2 runs (5 atoms, 5 bands): 6 s (55 irreducible k-points) and 6 s (140 irreducible k-points) on 4 vCPUs (Intel Xeon).", "Together these used 2.9 vCPU-minutes."]}}